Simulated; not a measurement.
{"formula": "Cu3CrSe4", "space_group": "I-42m", "property": "band gap", "method": {"name": "HSE06, without phonons or spin–orbit coupling", "program": "dft", "known_error": "In our tests HSE06 and r²SCAN disagreed on which magnets are half-metals, as on Co₂MnSi and Co₂FeSi, and we have no test of one spin's gap against measurement."}, "notes": ["HSE06 exaggerates a metal's splitting of the spins, and can make a half-metal of one that really has no such gap, or no moments.", "The calculation keeps the crystal's symmetry, so it could miss a gap that needs orbitals or charges to order, or atoms to pair.", "The remaining notes are on the crystal's structure and ground state.", "Without a U, r²SCAN can turn an insulating sulfide or selenide with moments into a metal, as r²SCAN did GaV₄S₈ in our tests, though most such metals had no gap in HSE06 either.", "r²SCAN can give a metal moments that are too large, or that the real one lacks, and can choose the wrong order."], "caution": "The crystal's structure or ground state is in some doubt; see the notes after the results.", "structure": {"cell": {"a": 5.511, "c": 10.924}, "sites": [["Cu", "2a", 0, 0, 0], ["Cu", "4d", 0, 0.5, 0.25], ["Cr", "2b", 0, 0, 0.5], ["Se", "8i", 0.246, 0.246, 0.3762]], "relaxed_in": "r²SCAN", "starting_structure": "a calculated one from the Open Quantum Materials Database"}, "values": {"band_gap_eV": 0.0, "gap_of_one_spin_eV": 2.99}, "ground_state": {"method": "r²SCAN", "program": "dft", "energy_above_hull_meV_per_atom": 102, "band_gap_eV": 0.0, "magnetic_order": "ferromagnetic", "kind_of_order_is_decided_in_this_method": false}, "notes_on_the_results": {"notes": ["It is a half-metal in HSE06: the minority spin has a gap of 2.99 eV, with the Fermi level about 0.3 eV above the gap's lower edge.", "In r²SCAN it isn't a half-metal.", "The remaining notes are on the crystal's structure and ground state.", "Another structure of this formula, one built by analogy with a form of Cu₃VSe₄, in space group P-43m, lies 57 meV per atom below the crystal.", "The magnetic order is undecided, since the lowest states are too close to rank with confidence."]}, "run_times": {"this_property": ["HSE06 single point with band energies, 2 runs (8 atoms, 5×5×5 k-mesh, bands at 11 k-points, spin-polarised): 50 s to 3.1 min each on 16 vCPUs.", "PBEsol+U single point, 4 runs (8 atoms, 16 k-points, spin-polarised): 7 to 10 s each on 4 vCPUs (Intel Xeon), summing to 35 s.", "PBEsol+U search for the lowest filling of the orbitals (8 atoms, 16 k-points, spin-polarised, light settings): 9 s on 4 vCPUs (Intel Xeon).", "Together these used 66 vCPU-minutes."]}}